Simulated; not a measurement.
{"formula": "AgCrO4", "space_group": "P2_1/c", "property": "orbital make-up of the electronic states", "method": {"name": "r²SCAN, with Löwdin's projections of the states", "program": "our DFT code", "known_error": "In our tests on 61 crystals, our DFT code and VASP agreed within 0.05 eV on a centre and 1 point on a share nine times in ten, but another choice of orbitals often changes a share by 10 to 60% of itself, and typically moves a centre by 0.1 eV, or by 0.3 for an early metal's d and 0.7 for a metal's p."}, "notes": ["Our DFT code projects the states on free atoms' orbitals, made orthogonal by Löwdin's method, and our own script averages over energy, so counts and shares are approximate.", "A shell's centre is the mean energy of the middle 80% of its filled states, over all its element's atoms, and its marks are the means around their 10% and 90% points. Its count includes its share of the bonds, so a formally empty shell has one too.", "What a shell has below the lowest energy that is counted, as in the 2s bands of N, O and F, is left out, so its count can be short.", "Energies are from the valence-band top, and states are counted down to −12 eV. A shell may have gaps between its marks, so its centre is a mean and needn't be a level. Weight in a distant band can pull a mark far out, and the centre too.", "The shares of the highest filled and the lowest empty state are means over any states that are degenerate with them. Those within 0.3 eV can differ, since a flatter band nearby can outweigh that state.", "The rest of the states lies in shells that aren't named, such as most elements' outer s, or in no orbital, as between the atoms. Most metals' empty p shells aren't projected on, so their neighbours' counts and shares take in part of that weight."], "structure": {"cell": {"a": 5.098, "b": 9.093, "c": 7.647, "beta": 108.88}, "sites": [["Ag", "4e", 0.0163, 0.1954, 0.472], ["Cr", "4e", 0.3824, 0.5152, 0.7345], ["O", "4e", 0.1995, 0.6531, 0.7623], ["O", "4e", 0.2184, 0.1401, 0.2146], ["O", "4e", 0.3083, 0.0064, 0.6122], ["O", "4e", 0.4217, 0.5602, 0.5166]], "relaxed_in": "r²SCAN", "starting_structure": "a calculated one from the Alexandria database"}, "values": {"filled_shells": {"Ag 4d": {"electrons_per_atom": 9.7, "centre_eV": -1.63, "lower_mark_eV": -3.9, "upper_mark_eV": -0.6}, "Cr 3d": {"electrons_per_atom": 3.9, "centre_eV": -4.45, "lower_mark_eV": -6.0, "upper_mark_eV": -1.5}, "O 2p": {"electrons_per_atom": 4.6, "centre_eV": -3.64, "lower_mark_eV": -6.1, "upper_mark_eV": -1.1}}, "shares_within_0.3_eV_of_the_valence_band_top_percent": {"Ag 4d": 53, "O 2p": 39, "Cr 3d": 6, "the rest": 3}, "shares_within_0.3_eV_of_the_conduction_band_bottom_percent": {"Cr 3d": 55, "O 2p": 27, "Ag 4d": 1, "the rest": 16}, "shares_of_the_highest_filled_state_percent": {"Ag 4d": 51, "O 2p": 42, "Cr 3d": 4, "the rest": 2}, "shares_of_the_lowest_empty_state_percent": {"Cr 3d": 57, "O 2p": 23, "the rest": 20}}, "ground_state": {"method": "r²SCAN", "program": "our DFT code", "energy_above_hull_meV_per_atom": 92, "magnetic_order": "none"}, "notes_on_the_results": {"notes": ["The remaining notes are on the crystal's structure and ground state.", "Another structure of this formula, one from the Materials Project in space group Cmcm, lies 39 meV per atom below the crystal.", "At its size, the gap in r²SCAN is typically 20 to 40% too narrow, by our tests, and can be under half the real one."]}, "run_times": {"this_property": ["Our DFT code, r²SCAN single point with density of states (24 atoms, 60 k-points, 576-point k-mesh for the density of states): 1.9 min on 16 vCPUs (Intel Xeon)."]}}